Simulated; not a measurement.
{"formula": "W2Co5Ir", "space_group": "Amm2", "property": "relaxed structure and formation energy", "method": {"name": "r²SCAN", "program": "dft", "known_error": "On magnetic metals in our tests, it missed measured formation enthalpies by 0.08 eV per atom and volumes by 2% on average. Its competing phases and elements may have used any of our builds. Put on one zero, their energies agreed within 0.13 meV per atom in nine of ten, but about one magnetic run in fifty ended in another state."}, "notes": ["A learned potential took the relaxation's first steps, and DFT finished it. No distortion of lower symmetry was looked for, except any that an order of spins or orbitals brings, so the crystal may be unstable against one.", "The values with spin–orbit coupling rest on a further run, with no atom moved and the spins started along c. All the others leave it out.", "The hull is built from a list of measured and predicted phases of these elements, in the same method. Most of those were relaxed by a learned potential and then loosely by DFT, which in a few left the potential's cell as it was.", "In our tests the cohesive energies of 22 transition metals missed by 0.4 eV per atom on average, and a compound carries its elements' errors in proportion.", "The states at the Fermi level are averaged over about 0.1 eV.", "A label such as W1 counts that element's sites, in the structure's order.", "The formation energy is relative to bcc W, ferromagnetic fcc Co (lower in r²SCAN than its usual form) and fcc Ir.", "Our list of phases has no other structure of this formula, so none was compared.", "r²SCAN puts the magnetic metals Cr, Fe and Co too low in energy beside many of their compounds, so one that has been made can seem unstable, most of all where that element is among its competing phases. In our tests, the formation energies of CoSb, Co₂P, Zr₂Co, HfCo₂, FeGe, FeSi and Cr₃Si lay about 0.1 to 0.2 eV per atom above measured ones, but those of Pt's alloys with Cr or Fe (CrPt₃, FePt, FePt₃ and Fe₃Pt) lay about as far below.", "r²SCAN can give a metal moments that are too large, or that the real one lacks, and can choose the wrong order."], "structure": {"cell": {"a": 4.176, "b": 5.241, "c": 8.851}, "sites": [["W", "2a", 0, 0, 0], ["W", "2b", 0.5, 0, 0.3283], ["Co", "2a", 0, 0, 0.4994], ["Co", "4d", 0, 0.2475, 0.2408], ["Co", "4e", 0.5, 0.2455, 0.5787], ["Ir", "2b", 0.5, 0, 0.822]], "relaxed_in": "r²SCAN", "before_relaxation": {"source": "a calculated one from the Open Quantum Materials Database", "space_group": "Amm2", "cell": {"a": 4.146, "b": 5.234, "c": 8.954}, "sites": [["W", "2a", 0, 0, 0], ["W", "2b", 0.5, 0, 0.3275], ["Co", "2a", 0, 0, 0.4966], ["Co", "4d", 0, 0.2498, 0.2384], ["Co", "4e", 0.5, 0.2436, 0.5769], ["Ir", "2b", 0.5, 0, 0.8193]]}}, "values": {"formation_energy_eV_per_atom": 0.01, "energy_above_hull_meV_per_atom": 85, "cohesive_energy_eV_per_atom": 5.83, "band_gap_eV": 0.0, "states_at_fermi_level_per_eV_per_atom": 0.55, "unenhanced_sommerfeld_coefficient_mJ_per_K2_per_mol_of_atoms": 1.29, "density_g_per_cm3": 14.65, "volume_Å3_per_atom": 12.11, "magnetic_order": "antiferromagnetic", "kind_of_order_is_decided_in_this_method": true, "net_moment_μB_per_formula_unit": 0.0, "formation_energy_with_spin_orbit_eV_per_atom": 0.013, "band_gap_with_spin_orbit_eV": 0.0, "states_at_fermi_level_with_spin_orbit_per_eV_per_atom": 0.53, "dimensions_of_bonding": 3, "is_polar": true, "nearest_neighbours_Å": {"W–Co": 2.49, "Co–Co": 2.51, "Co–Ir": 2.51}, "neighbours": {"W1": "10 Co at 2.49 to 2.65 Å and 2 Ir at 2.62 Å [anticuboctahedron]", "W2": "10 Co (2 at 2.56 and 8 at 2.58 Å) and 2 Ir at 2.62 Å [anticuboctahedron]", "Co1": "8 Co (2 at 2.51, 4 at 2.55 and 2 at 2.63 Å) and 4 W (2 at 2.58 and 2 at 2.62 Å) [anticuboctahedron]", "Co2": "4 W (1 at 2.49, 2 at 2.58 and 1 at 2.65 Å), 6 Co at 2.51 to 2.65 Å and 2 Ir at 2.57 Å [anticuboctahedron]", "Co3": "2 Ir at 2.51 and 2.63 Å, 6 Co at 2.53 to 2.67 Å and 4 W (1 at 2.56, 2 at 2.57 and 1 at 2.58 Å) [anticuboctahedron]", "Ir": "8 Co (2 at 2.51, 4 at 2.57 and 2 at 2.63 Å) and 4 W at 2.62 Å [anticuboctahedron]"}, "shortest_distances_of_other_pairs_Å": {"W–W": 3.58}, "lowest_mixture_of_other_formulas": [{"formula": "Co", "share_of_atoms": 0.625}, {"formula": "WIr", "space_group": "Pmma", "share_of_atoms": 0.25, "formation_energy_eV_per_atom": -0.301, "structure_is_from": "the Materials Project"}, {"formula": "W", "share_of_atoms": 0.125}], "energy_above_that_mixture_meV_per_atom": 85}, "run_times": {"relaxation_and_ground_state": ["The learned potential PET-OMat, first guess at the structure, which DFT may not use (8 atoms): 6 s on 4 vCPUs (AMD EPYC).", "r²SCAN single point, 12 runs (8 atoms): from 10 s (90 k-points, spin-polarised) to 71 s (336 k-points, spin-polarised, light settings) on 4 vCPUs (Intel Xeon), summing to 7.3 min.", "r²SCAN single point, 15 runs (spin-polarised): from 20 s (16 atoms, 168 k-points, light settings) to 73 s (16 atoms, 180 k-points, light settings) on 16 vCPUs, summing to 9.0 min.", "r²SCAN relaxation, 4 runs (spin-polarised): from 24 s to 44 s (both of those: 16 atoms, 180 k-points, 6 steps) on 16 vCPUs, summing to 2.1 min.", "r²SCAN single point with band energies (16 atoms, 432 k-points, bands at 225 k-points, spin-polarised): 82 s on 16 vCPUs (Intel Xeon).", "r²SCAN single point with density of states (16 atoms, 108 k-points, 864-point k-mesh for the density of states, spin-polarised): 44 s on 16 vCPUs (Intel Xeon).", "r²SCAN+SOC single point with density of states (16 atoms, 108 k-points, 864-point k-mesh for the density of states): 2.7 min on 16 vCPUs (Intel Xeon).", "Together these used 4.7 vCPU-hours."]}}